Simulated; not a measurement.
{"step": "Al(CH3)3* + ZrI4* → Al(CH3)3I* + ZrI3*", "face": "D0₂₃-ZrAl₃(110)", "about": "Part of a network of reactions for the thermal atomic layer deposition of ZrAl3 on itself. The slab was cut from the crystal at rev-vdW-DF2's lattice (a = 4.007, c = 17.296 Å), and is 8.6 Å thick, with its lowest 57% of atoms held and Al outermost. In rev-vdW-DF2 it had the lowest surface energy of 26 endings of 5 low-index faces that aren't polar, each in its smallest cell, at chemical potentials midway between those of the film's equilibria with its two neighbouring solids. In rev-vdW-DF2's tests of this slab with Cl, CO and an adatom, a finer k-mesh than the energies' moved an energy of adsorption by up to 0.03 eV (1.9%), a wider cell (where the site was the same) by 0.01 eV (0.7%), and more held layers by 0.05 eV (3.6%), where the percentages are of those energies' mean size. The film is taken to be this form of the crystal, though it may grow in another, or be amorphous.", "method": "Plane-wave PAW DFT in our DFT code. rev-vdW-DF2 made the structures and vibrations, from starts that learned potentials proposed, and r²SCAN+rVV10, optB88-vdW and RPBE are single points on those structures. optB88-vdW is close kin to rev-vdW-DF2, so their agreement shows little, and RPBE has no dispersion, so it binds large fragments too weakly. A star marks what is adsorbed. Each fragment is alone in its cell on a clean face, where a film that grows is crowded and rough. Energies are electronic, with no zero-point energy unless they say so. The slab is Al66Zr18, with its lowest 48 atoms held, in a cell of 1.47 nm² by 27.5 Å, with a dipole correction. Its k-mesh is 2×2 shifted for structures and 3×3 shifted for energies, which are extrapolated from a Gaussian smearing of 0.2 eV. Each energy had a search for lower electronic states. rev-vdW-DF2's also tested for a magnet, and the other methods have spin only where it found one. Wavenumbers are with the slab held still, so by the reduced mass the stretch of a bond to one of its atoms is too low, by up to about half where that atom is much the lighter. Reactants and products are each at their lowest found, and apart, from runs that aren't among those timed here. For a metal complex that any cycle doses, a whole silane, H2, O2, O3 and N2O, that is only among the forms in which it lands from the gas. Atoms count as bonded within 1.22 times the sum of their covalent radii plus 0.1 Å, and hollows of different stacking aren't told apart.", "search": "The learned potential PET-MAD began 36 scans and 80 guesses with the bonds half made, and refined the lowest. Another learned potential climbed from 32 copies of the lowest tops. DFT tried 2 of the lowest paths, and a lower one may exist. Moves between sites and conformers are taken to be faster than the step. One calculator jumped between all these structures, which is the likely cause of any warning on its trajectory's energy.", "known_errors": ["Against 15 barriers of small molecules on Ru, Rh, Ir and NiAl, derived from measurements (three are those of functionals that match molecular beams, one of them RPBE), the mean absolute error was 0.41 eV (46% of the mean size) in rev-vdW-DF2, 0.50 (55%) in r²SCAN+rVV10, 0.35 (39%) in optB88-vdW and 0.16 (18%) in RPBE. On average rev-vdW-DF2 put the 7 from the gas 0.56 eV (77%) too low, the 5 splittings on the surface 0.29 eV (31%) too low and the 3 recombinations 0.28 eV (22%) too high. In rev-vdW-DF2, 29 differences between them of over 0.2 eV (0.87 on average) were 58% off, and 86% had the right sign. So rev-vdW-DF2 missed our pass mark (0.2 eV and 25%, with differences under 50% off and 85% right in sign). RPBE met it. Trends between faces are barely tested. No measured case had a halogen, a precursor or a large ligand, or was on Mo or a silicide.", "In all 26 whole reactions that were checked against tabulated enthalpies (of metal halides, carbonyls and RuO₄), all four methods put the way from the gaseous precursor to the film too far uphill, by a mean 1.6 to 1.9 eV a molecule (47% to 57% of the mean size). Their spread doesn't show this error, and how it's shared among the steps is unknown.", "A random 162 steps were searched again on PET-MAD alone, about three times as hard and from another seed. In rev-vdW-DF2 its top was over 0.1 eV lower (about 14% of a typical barrier) in 24, and that much higher in 11. Only 10 of the lower ones were converged saddles that lead to the products, and those were at most 0.5 eV lower.", "As a test of the program alone, VASP made r²SCAN+rVV10 single points on the same structures for 1099 steps of smaller fragments without spin. Its barriers differed from our DFT code's by a mean 0.004 eV (0.6% of their mean size), and by at most 0.03."], "outcome": "On the lowest proposed path DFT couldn't converge this step's saddle, so the barrier is only an estimate, which may be too high or too low. The top is no stationary point: DFT relaxed it with its reacting coordinates held where PET-MAD's path was highest, and with springs on any other bond within the adsorbate that was about to part. Its distances from the slab were held too, as a first relaxation slid away from that point or was otherwise unsound. ", "reaction_energy_eV": {"rev-vdW-DF2": 0.76, "r²SCAN+rVV10": 0.97, "optB88-vdW": 0.62, "RPBE": 0.3, "range": "0.67 eV, 101% of their mean size (0.35 eV without RPBE)", "signs": "agree"}, "in_rev-vdW-DF2": {"apart": {"Al(CH3)3*": "Al to 2 Al and 1 Zr; C to 1 Al (×2)", "ZrI4*": "Zr to 4 Al and 1 Zr; I to 1 Al (×4)", "Al(CH3)3I*": "I to 2 Al", "ZrI3*": "Zr to 5 Al; I to 1 Al (×3)"}, "at_the_top": {"bonds_to_the_slab_Å": {"Al1–Al(s)": [2.74, 2.83, 2.97], "C6–Al(s)": [2.05], "C10–Al(s)": [2.28], "Zr14–Al(s)": [2.74, 2.85, 2.93, 3.05, 3.1], "Zr14–Zr(s)": [3.65], "I15–Al(s)": [2.73], "I16–Al(s)": [2.83, 3.22], "I16–Zr(s)": [3.21], "I17–Al(s)": [3.11], "I18–Al(s)": [2.97]}, "own_bonds_Å": {"Al1–C2": 1.99, "Al1–C6": 2.42, "Al1–C10": 2.09, "Al1–I15": 2.64, "Zr14–I16": 3.04, "Zr14–I17": 2.83, "Zr14–I18": 2.92}, "bader_charge_e": -1.75, "bader_charges_e": {"Al1": 1.95, "C2": -0.68, "C6": -0.81, "C10": -0.91, "Zr14": 1.18, "I15": -0.76, "I16": -0.62, "I17": -0.55, "I18": -0.6}, "work_function_eV": {"clean": 4.21, "with_it": 4.38}, "d_band_centre_of_the_bonded_atoms_when_clean_eV": 1.24, "largest_move_of_a_slab_atom_Å": 0.37, "structure_Å": "Al1 0.00 0.00 1.81; C2 -0.41 -1.76 2.65; H3 0.35 -2.52 2.42; H4 -0.41 -1.64 3.75; H5 -1.40 -2.14 2.34; C6 -2.35 0.47 2.17; H7 -3.17 -0.25 2.31; H8 -2.80 1.48 2.23; H9 -1.75 0.37 3.08; C10 0.05 2.00 2.41; H11 -0.80 2.71 2.41; H12 0.00 1.55 3.42; H13 1.00 2.55 2.44; Zr14 4.60 4.08 1.24; I15 2.54 -0.25 2.46; I16 6.43 6.44 1.80; I17 2.55 4.60 3.12; I18 6.81 2.89 2.74; Al(s) 0.43 -0.11 -1.13; Al(s) -2.16 0.26 0.14; Al(s) 0.01 2.29 0.15; Zr(s) 6.41 5.90 -1.36; Al(s) 4.50 3.87 -1.49; Al(s) 1.93 4.39 0.08; Al(s) 3.77 6.50 -0.02; Al(s) 5.06 1.40 -0.25; Al(s) 7.16 3.24 -0.19; Al(s) 3.01 -0.70 -0.18; Al(s) 5.83 8.55 0.02"}}, "run_times": ["a search for a fragment's poses with the learned potential PET-MAD (97 atoms): 1,064 s on 16 vCPUs (AMD EPYC).", "a search for a step's saddles with the learned potential PET-MAD (102 atoms): 3,955 s on 16 vCPUs (AMD EPYC).", "rev-vdW-DF2 search for a saddle and its ends in our DFT code, with the learned potential PET-MAD choosing the steps (102 atoms): 1,641 s on 16 vCPUs (Intel Xeon).", "rev-vdW-DF2 relaxation of a slab in our DFT code (84 atoms): 34 s on 16 vCPUs (Intel Xeon).", "rev-vdW-DF2 single point on a slab in our DFT code, with a search for lower electronic states, 3 runs (84 to 102 atoms): 20 to 356 s each on 16 vCPUs (AMD EPYC).", "r²SCAN+rVV10 single point on a slab in our DFT code, with a search for lower electronic states, 2 runs (84 to 102 atoms): 112 to 435 s each on 16 vCPUs (AMD EPYC, Intel Xeon).", "optB88-vdW single point on a slab in our DFT code, with a search for lower electronic states, 2 runs (84 to 102 atoms): 71 to 345 s each on 16 vCPUs (AMD EPYC, Intel Xeon).", "RPBE single point on a slab in our DFT code, with a search for lower electronic states, 2 runs (84 to 102 atoms): 30 to 41 s each on 16 vCPUs (AMD EPYC).", "searches for saddles and their ends with a learned potential, and not DFT (102 atoms): 37 s on one shared H100.", "rev-vdW-DF2 relaxation of a held top in our DFT code, with the learned potential PET-MAD choosing the steps (102 atoms): 91 s on 16 vCPUs (AMD EPYC).", "rev-vdW-DF2 force constants of an adsorbate by finite differences in our DFT code, 3 runs (102 atoms): 414 to 1,069 s each on 16 vCPUs (AMD EPYC, Intel Xeon)."]}